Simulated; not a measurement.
{"formula": "CaBi2MnO6", "space_group": "R3", "property": "refractive index and optical absorption", "method": {"name": "r²SCAN+U by independent particles, moved to HSE06's gap, without excitons, local fields, phonons or spin–orbit coupling", "program": "dft", "known_error": "We have no test on magnets, and in our tests on 54 other crystals with direct gaps over 1.2 eV, it missed the refractive index measured below the gap by 3% on average."}, "notes": ["In a magnet one shift for all transitions is crude, and those within an ion's own shell, which colour many such crystals, are missing. If p, d or f levels of Bi form a band edge, spin–orbit coupling mixes them, which can brighten a weak or forbidden transition, though not one that parity forbids.", "Spin–orbit coupling, which is left out, narrows the band gap by an estimated 0.10 eV, and may move the onsets by as much.", "The onsets share the error of HSE06's gap. In our tests on 44 magnetic insulators of 3d metals, HSE06 missed the measured gap, mostly an edge of absorption, by 0.7 eV on average, and was usually too wide.", "The remaining notes are on the crystal's structure and ground state.", "In our tests on oxides, the gap in r²SCAN with a U missed measured ones by 0.5 eV on average, and was about as often too wide as too narrow.", "With spin–orbit coupling a gap in r²SCAN+U is usually too narrow, so it needn't be nearer the real one than the gap without.", "r²SCAN+U can choose the wrong magnetic order, or give one to a crystal that really has none."], "caution": "Some of these results are doubtful; see the notes after them.", "values": {"refractive_index_at_long_wavelengths": 2.44, "electronic_permittivity": 5.95, "refractive_index_at_589_nm": 2.58, "refractive_index_at_589_nm_by_polarisation": {"across c": 2.61, "along c": 2.52}, "birefringence_at_long_wavelengths": 0.063, "birefringence_at_589_nm": 0.087, "abbe_number": 12, "onset_of_direct_absorption_at_1_per_μm_eV": 2.96, "onset_above_band_gap_eV": 0.11, "onset_of_direct_absorption_at_10_per_μm_eV": 3.36, "direct_absorption_at_589_nm_per_μm": 0, "efficiency_of_an_ideal_solar_cell_0.5_μm_thick_by_direct_absorption_percent": 4.9}, "structure": {"cell": {"a": 5.716, "c": 14.227}, "sites": [["Ca", "3a", 0, 0, 0], ["Bi", "3a", 0, 0, 0.2208], ["Bi", "3a", 0, 0, 0.7238], ["Mn", "3a", 0, 0, 0.5131], ["O", "9b", 0.0482, 0.77, 0.5992], ["O", "9b", 0.0914, 0.3421, 0.1113]], "relaxed_in": "r²SCAN+U (U = 1.7 eV on Mn)", "starting_structure": "a calculated one from the Alexandria database"}, "ground_state": {"method": "r²SCAN+U", "program": "dft", "energy_above_hull_meV_per_atom": 68, "magnetic_order": "antiferromagnetic"}, "notes_on_the_results": {"notes": ["Every transition is moved up by 0.83 eV, which makes the least direct gap 2.92 eV, as in HSE06. The band gap in HSE06 is 2.84 eV, and without phonons nothing is absorbed between the two.", "The transition across r²SCAN+U's least direct gap is weak: its Kane energy 2|p|²/m is 0.26 eV, as a mean over polarisations (0.34 across c and 0.11 along c). That is summed over the 2 transitions within about 0.03 eV of the lowest. The first transition at that point whose mean Kane energy is 1 eV or more lies 1.27 eV higher.", "The polarisations' onsets lie close together: their spread, from where one reaches 1 per μm to where all do, is 0.04 eV.", "Up to 10 eV, the mean ε₂, smoothed, has peaks of 1.8 at 3.5 eV, 6.7 at 4.3 eV, 8.6 at 5.4 eV and 9.3 at 6.6 eV.", "Sunlight (AM1.5G) offers 2.8 mA/cm² above the band gap of 2.84 eV, of which a film 500 nm thick on a mirror, with no reflection at its front, absorbs 2.1 by direct transitions. With only the radiative loss of a perfect absorber with that gap, a film's efficiency would be 4.9%.", "The order of its spins splits polarisations that the given structure makes alike, so the spread of the onsets is unsure, and the birefringence may owe something to that order."]}, "run_times": {"this_property": ["HSE06 single point with band energies (20 atoms, 24 k-points, bands at 4 k-points, spin-polarised): 84 s on 16 vCPUs (AMD EPYC).", "r²SCAN+U single point with independent-particle optics, 2 runs (20 atoms, 162 k-points, spin-polarised): 2.7 min (1 k-point for the optics, 49 empty bands) and 42 min (79 empty bands) on 16 vCPUs (AMD EPYC).", "Together these used 12 vCPU-hours."]}}